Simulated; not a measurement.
{"formula": "Mg6PdPt5", "space_group": "Cmmm", "property": "electric field gradients and quadrupole couplings", "method": {"name": "r²SCAN", "program": "our DFT code", "known_error": "These runs use's own PAW data, which differ from the ground state's."}, "notes": ["The gradients are for atoms at rest. Vzz is the tensor's principal value of largest size. A coupling is the size of eQVzz/h, for the isotope's tabulated quadrupole moment Q (Stone, IAEA, INDC(NDS)-0833, 2021). A site's number counts its element's sites in the structure's order.", "Spin–orbit coupling is left out, which can move the gradients at and beside Pt. In our tests it moved some heavy elements' by next to nothing, and Bi's in Bi₂Se₃ by over half."], "caution": "Some of these results are doubtful; see the notes after them.", "structure": {"cell": {"a": 4.231, "b": 12.692, "c": 6.917}, "sites": [["Mg", "4k", 0, 0, 0.2504], ["Mg", "8n", 0, 0.3328, 0.2506], ["Pd", "2b", 0.5, 0, 0], ["Pt", "2c", 0.5, 0, 0.5], ["Pt", "4i", 0, 0.1666, 0], ["Pt", "4j", 0, 0.1665, 0.5]], "relaxed_in": "r²SCAN", "starting_structure": "a calculated one from the Alexandria database"}, "values": {"sites": {"Mg1": {"Vzz_1e21_V_per_m2": -0.61, "asymmetry": 0.66, "isotope": "25Mg", "quadrupole_coupling_size_MHz": 2.93, "highest_NQR_line_MHz": 0.82}, "Mg2": {"Vzz_1e21_V_per_m2": -0.61, "asymmetry": 0.35, "isotope": "25Mg", "quadrupole_coupling_size_MHz": 2.93, "highest_NQR_line_MHz": 0.86}, "Pd": {"Vzz_1e21_V_per_m2": 6.84, "asymmetry": 0.03, "isotope": "105Pd", "quadrupole_coupling_size_MHz": 109, "highest_NQR_line_MHz": 32.7}, "Pt1": {"Vzz_1e21_V_per_m2": 17.3, "asymmetry": 0.01, "Vzz_axis": "along c"}, "Pt2": {"Vzz_1e21_V_per_m2": 16.8, "asymmetry": 0.01, "Vzz_axis": "along c"}, "Pt3": {"Vzz_1e21_V_per_m2": 16.8, "asymmetry": 0.0, "Vzz_axis": "along c"}}}, "ground_state": {"method": "r²SCAN", "program": "our DFT code", "energy_above_hull_meV_per_atom": 1, "magnetic_order": "none"}, "notes_on_the_results": {"notes": ["At Pt1, a coarser mesh of k-points changes the gradient by 8%.", "At Pt2, a coarser mesh of k-points changes the gradient by 6%.", "At Pt3, a coarser mesh of k-points changes the gradient by 8%.", "By Löwdin's projections in our DFT code, Pt1's d orbitals hold 9.41 electrons, and dxy + dx²−y² − (dxz + dyz)/2 − dz² is −0.07, with z along the axis of Vzz; Pt2's d orbitals hold 9.44 electrons, and dxy + dx²−y² − (dxz + dyz)/2 − dz² is −0.04, with z along the axis of Vzz; Pt3's d orbitals hold 9.41 electrons, and dxy + dx²−y² − (dxz + dyz)/2 − dz² is −0.07, with z along the axis of Vzz. These counts move charge from anions to cations, so they compare only between sites with like neighbours, and to about 0.03 electron. A positive imbalance makes Vzz more positive, but uneven p orbitals, which aren't counted, often outweigh it.", "The gradient at Pd, Pt1, Pt2 and Pt3 is what is left of large parts that cancel. In our repeats of gradients over 0.3 × 10²¹ V/m² that passed our other checks, our DFT code's and VASP's sizes differed by over a quarter at 3 of 36 sites of Pd.", "At Mg1, Mg2 and Pd, a coarser mesh of k-points may change the gradient by up to a quarter, or by 0.04 × 10²¹ V/m² where it is small.", "We haven't compared a gradient at Pt1, Pt2 and Pt3 with measurement, so the known error doesn't cover it."]}, "run_times": {"this_property": ["Our DFT code, r²SCAN single point with electric field gradients (12 atoms, 1,050 k-points): 1.8 min on 4 vCPUs (Intel Xeon).", "Our DFT code, r²SCAN single point with electric field gradients on a coarser k-mesh as a check (12 atoms, 480 k-points): 56 s on 4 vCPUs (Intel Xeon).", "Our DFT code, r²SCAN single point (12 atoms, 480 k-points): 37 s on 4 vCPUs (AMD EPYC).", "Together these used 13 vCPU-minutes."]}}